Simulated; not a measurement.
{"formula": "Ti3NiPd3As4", "space_group": "Pm", "property": "band gap", "method": {"name": "HSE06, without phonons or spin–orbit coupling", "program": "dft", "known_error": "In our tests HSE06 closed several narrow gaps, of up to 0.3 eV, and an optical one of 0.75 eV. A zero can also be false where the real crystal has a lower symmetry."}, "values": {"band_gap_eV": 0.0}, "structure": {"cell": {"a": 6.306, "b": 3.757, "c": 7.504, "beta": 92.21}, "sites": [["Ti", "1a", 0, 0, 0], ["Ti", "1a", 0.495, 0, 0.1206], ["Ti", "1b", 0.5765, 0.5, 0.4926], ["Ni", "1b", 0.1862, 0.5, 0.2469], ["Pd", "1a", 0.3909, 0, 0.7387], ["Pd", "1a", 0.9001, 0, 0.379], ["Pd", "1b", 0.6745, 0.5, 0.8683], ["As", "1a", 0.2987, 0, 0.415], ["As", "1a", 0.8186, 0, 0.6917], ["As", "1b", 0.2668, 0.5, 0.9416], ["As", "1b", 0.7886, 0.5, 0.1854]], "relaxed_in": "r²SCAN", "starting_structure": "a calculated one from the Open Quantum Materials Database"}, "ground_state": {"method": "r²SCAN", "program": "dft", "energy_above_hull_meV_per_atom": 12, "band_gap_eV": 0.0, "magnetic_order": "none"}, "notes_on_the_results": {"notes": ["The valence and conduction bands overlap, by at least 0.51 eV."]}, "run_times": {"this_property": ["HSE06 single point with band energies (11 atoms, 105 k-points, bands at 14 k-points): 38 s on 16 vCPUs (AMD EPYC)."]}}